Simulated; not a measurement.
{"formula": "LaVSi3", "space_group": "P6_3/mmc", "property": "magnetic moments under pressure", "method": {"name": "r²SCAN, from cells of slightly less and more volume with the shape and atoms relaxed, at 0 K", "program": "dft", "known_error": "In our tests of r²SCAN on three strongly magnetic metals, the net moment's fall with pressure was within 12% of the measured one in two of them, but three times too small in YFe₂, and in 29 crystals whose d ln m/d ln V was 1 or more, another meta-GGA found no magnetic order in half, and typically differed by a factor of two in the rest."}, "caution": "The crystal's structure or ground state is in some doubt; see the notes after the results.", "structure": {"cell": {"a": 6.089, "c": 5.701}, "sites": [["La", "2c", "1/3", "2/3", 0.25], ["V", "2a", 0, 0, 0], ["Si", "6h", 0.7998, 0.5996, 0.25]], "relaxed_in": "r²SCAN", "starting_structure": "a calculated one from the Alexandria database"}, "values": {"log_moment_slope_with_log_volume": 3.69, "hydrostatic_bulk_modulus_GPa": 93.8}, "ground_state": {"method": "r²SCAN", "program": "dft", "energy_above_hull_meV_per_atom": 29, "magnetic_order": "antiferromagnetic"}, "notes_on_the_results": {"notes": ["With 2% less and more volume (steps of 0.02 in ln V), and the shape and atoms relaxed, in the same magnetic order, the pressure changes by +1.95 and −1.80 GPa, which is a bulk modulus of 93.8 GPa. Each 1% of volume changes a by 0.26% and c by 0.48%.", "The integral of the spin density's size, which is 0.38 μB per atom, changes by −7.66% when squeezed and by +7.09% when stretched, so d ln m/d ln V is 3.69.", "The remaining notes are on the crystal's structure and ground state.", "Only some starts reach its moments, and DFT often gives such a metal moments that the real one lacks, so this one's may not be real."]}, "run_times": {"this_property": ["r²SCAN relaxation in a fixed cell, 5 runs (10 atoms, 576 k-points, spin-polarised): from 17 s (2 steps) to 32 s (3 steps) on 16 vCPUs (Intel Xeon), summing to 2.0 min."]}}